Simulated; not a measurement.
{"material": "amorphous SiO₂/largely crystalline HfO₂ with an oxide layer of 75% Mg and 25% La", "family": "dipole layers between amorphous silica and largely crystalline hafnia", "design": {"dopant": "La", "codopant": "Mg", "share": 75}, "added_cations_1e14_per_cm2": {"La": 1.81, "Mg": 5.44}, "method": "Learned potentials made this structure. NEP89 quenched the two films, and PET-MAD relaxed them, and then, with every mass set to 25 u, melted the middle of the stack at 5000 K, held it at 3200 K for 4.5 ps, cooled it to 1400 K in 9 ps and then to 100 K, and relaxed it. r²SCAN at 500 eV (PAW, Γ point, dipole correction) then relaxed it for up to 12 steps, towards 0.12 eV/Å. Atoms tagged 0 stayed where the potentials put them, and those tagged 2 moved as one body. The undoped stacks' and crystalline oxides' values were calculated beforehand in the DFT code, with the same PAW files. A threshold shift is the vacuum step of a blank, which is the same stack with a layer of HfO₂, less this stack's.", "check_against_measurements": "This method missed its check: for six elements, differences between mean shifts were 0.32 V off, where 0.25 was allowed and predicting no change gives 0.44. That supports a large change's direction, and not its size. The other quantities are unchecked.", "limits": "There is no silicon channel, gate metal or fixed charge, and the layer was put at the interface by hand. The potentials have no explicit long-range electrostatics. PET-MAD's energies favour large dipoles more than r²SCAN's do, so it probably exaggerates differences between layers. The slab's free faces can set its gap. The melt's height is fixed by an assumed volume for each oxide, which the added thickness mostly repeats.", "note": "This is one small glass. Its step scatters from glass to glass by 0.6 to 1.2 V, depending on the layer, so only the mean of many is a prediction. A state's shares are as the DFT code divides it among the atoms, and another division would give other shares.", "zero_of_the_shifts": "The blank only adds HfO₂ to HfO₂, which should shift nothing, yet its vacuum step lies 0.26 ± 0.05 V from that of the stack with no layer, for an unknown cause. So the zero of these shifts is unsure by about that much, and those from the blank were mostly more negative than the measured ones.", "threshold_shift_of_all_cells_V": {"mean": -0.414, "standard_error": 0.083, "cells": 127, "mean_from_the_stack_with_no_layer": -0.152}, "r2SCAN": {"vacuum_step_hafnia_less_silica_eV": -2.977, "slab_gap_eV": 2.547, "highest_filled_state_shares": {"O": 0.94, "Si": 0.04, "Hf": 0.0, "Mg": 0.02, "La": 0.0}, "lowest_empty_state_shares": {"O": 0.38, "Si": 0.0, "Hf": 0.61, "Mg": 0.0, "La": 0.0}, "threshold_shift_V": 1.961, "largest_force_left_eV_per_angstrom": 0.096, "dopants": {"La": {"effective_coordination_number": 5.22, "oxygen_bond_angstrom": 2.45, "share_of_its_oxygens_on_Si": 0.62, "share_of_its_oxygens_on_Hf": 0.54}, "Mg": {"effective_coordination_number": 4.23, "oxygen_bond_angstrom": 2.04, "share_of_its_oxygens_on_Si": 0.52, "share_of_its_oxygens_on_Hf": 0.52}}, "Si_O_Si_bridges": 40, "oxygens_on_one_Si": 16, "O_O_bonds": 0}, "structure_from_the_learned_potentials": {"cell_angstrom": [10.5, 10.5, 29.0], "elements": "O Si O O O Si Si Si Si O O Si O O O O Si O O O O O O Si O Si O O O O O Si O O O O Si O O Si O O Si O Si Si O O O Si Si Si Si O Si Si O Si O O O Si Si O O O O O O O O O O Hf O O O Hf Hf Hf O O O Hf O O O O Hf Hf Hf Hf O Hf Hf O O O O O Hf Hf O O O Hf Hf Hf O O O O O O O Hf O O O O O O O Hf O O Hf Hf Hf O O Hf O O O O Hf O O O O O O Hf O O Mg Mg Mg Mg O O Mg O O O La O Mg O La", "tags": "10011101111111000001100011010111011110101011100001010001110100000111000122221112212121111111212211222121222122221112111221121212211122112211221211111111111111111", "positions_angstrom": [[2.948, 9.656, 12.512], [4.524, 10.298, 6.128], [1.972, 4.996, 6.674], [3.001, 10.43, 10.048], [1.005, 6.641, 14.614], [0.016, 0.109, 12.977], [3.104, 3.962, 7.245], [2.466, 5.982, 14.195], [5.062, 7.637, 14.126], [9.579, 6.476, 10.514], [0.404, 1.142, 14.178], [7.904, 10.23, 11.522], [1.078, 8.468, 10.588], [7.735, 4.806, 11.4], [4.598, 0.019, 7.766], [3.506, 0.895, 5.465], [0.924, 6.164, 7.14], [7.426, 4.479, 6.522], [9.435, 8.549, 8.838], [9.629, 8.31, 15.725], [0.831, 0.337, 11.614], [1.912, 10.171, 7.07], [0.801, 6.593, 8.709], [9.848, 1.529, 6.473], [9.549, 2.045, 16.248], [0.33, 2.395, 15.253], [3.828, 8.836, 5.904], [8.925, 0.253, 12.748], [4.62, 3.964, 6.578], [0.356, 9.124, 13.596], [4.667, 5.476, 10.61], [10.474, 7.57, 9.704], [3.237, 8.404, 8.423], [5.448, 4.615, 12.994], [1.761, 8.861, 15.887], [3.557, 7.114, 14.752], [1.994, 9.724, 11.207], [7.57, 10.186, 7.722], [7.217, 2.792, 13.044], [2.565, 8.672, 6.948], [5.894, 6.676, 15.14], [9.697, 3.078, 6.879], [7.144, 4.372, 12.814], [5.102, 7.148, 12.559], [4.498, 5.652, 12.162], [2.15, 1.126, 6.348], [9.974, 0.565, 7.786], [9.91, 5.659, 6.756], [6.497, 2.114, 7.109], [4.663, 4.141, 9.611], [7.138, 0.727, 6.538], [6.305, 1.483, 13.249], [8.919, 4.444, 7.227], [8.658, 4.427, 8.846], [4.135, 9.626, 9.051], [8.255, 5.584, 10.004], [5.292, 9.35, 10.067], [0.554, 8.309, 14.981], [6.092, 4.233, 8.724], [7.628, 8.712, 11.723], [2.488, 2.455, 7.244], [8.942, 10.105, 8.604], [6.124, 3.7, 7.18], [1.508, 7.546, 6.466], [8.492, 1.073, 5.693], [7.138, 6.587, 9.544], [8.56, 0.186, 10.096], [6.51, 0.63, 11.856], [3.309, 4.565, 8.71], [6.03, 0.002, 5.592], [0.724, 1.404, 5.616], [4.538, 2.768, 10.396], [3.66, 2.674, 21.717], [5.41, 3.79, 21.998], [0.163, 5.2, 21.516], [5.403, 5.161, 23.467], [8.873, 6.179, 16.704], [7.178, 10.483, 19.291], [7.032, 5.373, 19.378], [7.163, 1.207, 23.108], [7.161, 10.45, 21.526], [6.745, 0.822, 14.616], [1.909, 10.411, 23.48], [5.503, 2.581, 17.679], [7.158, 7.924, 21.709], [5.511, 1.215, 19.204], [1.89, 9.534, 19.713], [0.412, 1.938, 18.724], [7.267, 5.337, 15.97], [3.815, 10.485, 19.364], [10.494, 5.441, 19.368], [1.927, 3.012, 17.938], [3.648, 5.201, 21.516], [8.977, 2.651, 18.183], [8.914, 3.789, 22.001], [8.907, 5.164, 23.468], [7.334, 1.389, 17.556], [5.425, 3.968, 19.752], [8.916, 10.411, 23.478], [5.411, 10.412, 23.481], [5.408, 9.042, 22.008], [3.882, 5.341, 19.471], [3.657, 10.45, 21.524], [3.428, 6.699, 17.945], [0.163, 2.674, 21.719], [3.654, 6.452, 23.102], [1.911, 3.791, 22.005], [0.042, 0.084, 19.444], [0.162, 10.452, 21.52], [0.156, 7.926, 21.712], [5.414, 2.354, 23.527], [1.903, 7.604, 23.531], [8.928, 4.039, 19.82], [5.426, 6.565, 19.86], [8.752, 1.25, 19.63], [3.662, 1.205, 23.108], [4.509, 1.75, 16.221], [7.329, 9.036, 17.758], [8.681, 6.553, 19.344], [1.913, 2.354, 23.535], [5.408, 7.602, 23.53], [0.139, 4.292, 17.677], [3.901, 9.362, 17.733], [7.155, 6.454, 23.097], [2.946, 4.744, 15.142], [7.153, 5.2, 21.512], [4.336, 5.731, 16.404], [8.908, 9.042, 22.004], [0.162, 1.203, 23.108], [7.358, 3.972, 17.729], [3.793, 4.14, 17.743], [9.188, 7.985, 17.897], [7.164, 2.675, 21.714], [8.904, 7.604, 23.528], [0.195, 3.856, 14.68], [1.905, 4.449, 19.71], [1.906, 9.042, 22.005], [3.656, 7.925, 21.718], [7.847, 5.051, 14.101], [3.054, 1.703, 18.785], [1.907, 5.162, 23.478], [8.912, 2.355, 23.534], [8.953, 9.202, 19.866], [0.156, 6.456, 23.101], [5.5, 9.29, 19.905], [0.551, 7.112, 18.378], [5.403, 8.012, 18.363], [2.116, 8.342, 17.843], [6.328, 7.855, 10.644], [4.494, 1.006, 11.196], [2.931, 5.627, 12.688], [5.223, 9.149, 14.464], [4.359, 3.135, 14.692], [10.19, 9.767, 17.704], [1.726, 2.208, 16.103], [4.67, 1.729, 13.291], [3.462, 10.434, 14.985], [6.088, 6.199, 17.545], [10.422, 5.306, 15.865], [5.56, 4.123, 15.897], [8.321, 10.491, 15.788]]}, "structure_after_r2SCAN": {"cell_angstrom": [10.5, 10.5, 29.0], "elements": "O Si O O O Si Si Si Si O O Si O O O O Si O O O O O O Si O Si O O O O O Si O O O O Si O O Si O O Si O Si Si O O O Si Si Si Si O Si Si O Si O O O Si Si O O O O O O O O O O Hf O O O Hf Hf Hf O O O Hf O O O O Hf Hf Hf Hf O Hf Hf O O O O O Hf Hf O O O Hf Hf Hf O O O O O O O Hf O O O O O O O Hf O O Hf Hf Hf O O Hf O O O O Hf O O O O O O Hf O O Mg Mg Mg Mg O O Mg O O O La O Mg O La", "tags": "10011101111111000001100011010111011110101011100001010001110100000111000122221112212121111111212211222121222122221112111221121212211122112211221211111111111111111", "positions_angstrom": [[2.879, 9.672, 12.476], [4.524, 10.298, 6.128], [1.972, 4.996, 6.674], [3.009, 10.448, 10.008], [1.087, 6.757, 14.41], [0.041, 0.194, 12.801], [3.104, 3.962, 7.245], [2.546, 6.119, 13.998], [5.187, 7.774, 13.934], [9.571, 6.492, 10.501], [0.545, 1.219, 13.949], [7.906, 10.275, 11.497], [1.094, 8.458, 10.556], [7.632, 4.903, 11.251], [4.598, 0.019, 7.766], [3.506, 0.895, 5.465], [0.924, 6.164, 7.14], [7.426, 4.479, 6.522], [9.435, 8.549, 8.838], [9.7, 8.333, 15.533], [0.814, 0.368, 11.418], [1.912, 10.171, 7.07], [0.801, 6.593, 8.709], [9.848, 1.529, 6.473], [9.681, 2.111, 15.982], [0.448, 2.486, 14.991], [3.828, 8.836, 5.904], [8.936, 0.37, 12.689], [4.62, 3.964, 6.578], [0.308, 9.203, 13.419], [4.729, 5.572, 10.476], [10.474, 7.573, 9.69], [3.237, 8.404, 8.423], [5.433, 4.738, 12.897], [1.822, 8.952, 15.662], [3.682, 7.213, 14.554], [1.986, 9.734, 11.132], [7.57, 10.186, 7.722], [7.169, 2.878, 12.858], [2.565, 8.672, 6.948], [6.033, 6.824, 14.948], [9.697, 3.078, 6.879], [7.114, 4.455, 12.667], [5.191, 7.26, 12.377], [4.542, 5.781, 12.01], [2.15, 1.126, 6.348], [9.974, 0.565, 7.786], [9.91, 5.659, 6.756], [6.497, 2.114, 7.109], [4.672, 4.178, 9.582], [7.138, 0.727, 6.538], [6.294, 1.565, 13.146], [8.919, 4.444, 7.227], [8.658, 4.427, 8.846], [4.135, 9.626, 9.051], [8.252, 5.651, 9.906], [5.298, 9.398, 10.076], [0.611, 8.387, 14.774], [6.092, 4.233, 8.724], [7.649, 8.757, 11.753], [2.488, 2.455, 7.244], [8.942, 10.105, 8.604], [6.124, 3.7, 7.18], [1.508, 7.546, 6.466], [8.492, 1.073, 5.693], [7.202, 6.694, 9.381], [8.563, 0.205, 10.079], [6.513, 0.66, 11.798], [3.309, 4.565, 8.71], [6.03, 0.002, 5.592], [0.724, 1.404, 5.616], [4.544, 2.844, 10.424], [3.824, 2.726, 21.421], [5.574, 3.842, 21.702], [0.328, 5.252, 21.22], [5.568, 5.213, 23.171], [9.0, 6.202, 16.504], [7.337, 10.549, 19.004], [7.194, 5.444, 19.097], [7.327, 1.259, 22.811], [7.325, 10.503, 21.23], [6.77, 1.002, 14.544], [2.073, 10.463, 23.183], [5.664, 2.666, 17.446], [7.322, 7.976, 21.412], [5.66, 1.277, 18.946], [2.046, 9.583, 19.424], [0.572, 2.004, 18.426], [7.382, 5.41, 15.746], [3.964, 10.562, 19.074], [10.647, 5.501, 19.074], [2.101, 3.092, 17.661], [3.813, 5.253, 21.22], [9.13, 2.693, 17.912], [9.078, 3.841, 21.705], [9.071, 5.216, 23.172], [7.494, 1.434, 17.322], [5.584, 4.031, 19.458], [9.08, 10.464, 23.182], [5.575, 10.464, 23.185], [5.572, 9.094, 21.712], [4.047, 5.428, 19.194], [3.821, 10.502, 21.228], [3.579, 6.806, 17.703], [0.327, 2.726, 21.422], [3.818, 6.504, 22.806], [2.075, 3.844, 21.708], [0.203, 0.16, 19.146], [0.326, 10.504, 21.224], [0.321, 7.978, 21.415], [5.578, 2.406, 23.231], [2.067, 7.656, 23.235], [9.09, 4.099, 19.532], [5.594, 6.634, 19.625], [8.922, 1.31, 19.38], [3.826, 1.257, 22.811], [4.562, 1.879, 16.067], [7.456, 9.072, 17.501], [8.833, 6.616, 19.102], [2.077, 2.406, 23.239], [5.572, 7.654, 23.233], [0.314, 4.361, 17.392], [4.038, 9.461, 17.433], [7.32, 6.507, 22.801], [2.997, 4.876, 14.95], [7.317, 5.252, 21.216], [4.466, 5.834, 16.15], [9.073, 9.094, 21.708], [0.327, 1.255, 22.812], [7.504, 4.019, 17.454], [3.931, 4.241, 17.486], [9.32, 8.052, 17.648], [7.329, 2.727, 21.418], [9.068, 7.656, 23.232], [0.286, 3.934, 14.4], [2.062, 4.512, 19.437], [2.07, 9.094, 21.709], [3.82, 7.977, 21.421], [7.925, 5.113, 13.893], [3.187, 1.794, 18.578], [2.071, 5.214, 23.182], [9.076, 2.407, 23.238], [9.118, 9.264, 19.586], [0.32, 6.508, 22.805], [5.647, 9.355, 19.618], [0.695, 7.192, 18.118], [5.559, 8.092, 18.083], [2.267, 8.402, 17.579], [6.416, 7.917, 10.555], [4.54, 1.039, 11.074], [2.967, 5.792, 12.485], [5.319, 9.285, 14.276], [4.364, 3.241, 14.52], [10.27, 9.882, 17.418], [1.864, 2.314, 15.815], [4.661, 1.779, 13.178], [3.512, 10.535, 14.823], [6.209, 6.248, 17.32], [10.525, 5.369, 15.596], [5.661, 4.221, 15.648], [8.426, 10.541, 15.495]]}, "run_times": ["melt and quench of 2 cells with the learned potential PET-MAD, 64 runs (161 atoms): 1,964 to 5,217 s each on 4 vCPUs (AMD EPYC, Intel Xeon).", "r²SCAN relaxation, 127 runs (161 atoms): 102 to 968 s each on 16 vCPUs (AMD EPYC, Intel Xeon).", "HSE06 single point, 4 runs (161 atoms): 380 to 702 s each on 16 vCPUs (AMD EPYC, Intel Xeon)."]}